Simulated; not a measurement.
{"formula": "Rh3In", "space_group": "P6_3/mmc", "property": "relaxed structure and formation energy", "method": {"name": "r²SCAN", "program": "dft", "known_error": "On alloys and other crystals with few anions or none in our tests, it missed measured formation enthalpies by 0.05 eV per atom and volumes by 1.5% on average. Its competing phases and elements may have used any of our builds. Put on one zero, their energies agreed within 0.13 meV per atom in nine of ten, but about one magnetic run in fifty ended in another state."}, "notes": ["A learned potential took the relaxation's first steps, and DFT finished it. No distortion of lower symmetry was looked for, except any that an order of spins or orbitals brings, so the crystal may be unstable against one.", "The hull is built from a list of measured and predicted phases of these elements, in the same method. Most of those were relaxed by a learned potential and then loosely by DFT, which in a few left the potential's cell as it was.", "In our tests the cohesive energies of 22 transition metals missed by 0.4 eV per atom on average, and a compound carries its elements' errors in proportion.", "The states at the Fermi level are averaged over about 0.1 eV.", "The formation energy is relative to fcc Rh and tetragonal In.", "The relaxed crystal is itself among the listed phases, one from the Materials Project."], "structure": {"cell": {"a": 5.567, "c": 4.5}, "sites": [["Rh", "6h", 0.8372, 0.6744, 0.25], ["In", "2c", "1/3", "2/3", 0.25]], "relaxed_in": "r²SCAN", "before_relaxation": {"source": "a calculated one from the Materials Project", "space_group": "P6_3/mmc", "cell": {"a": 5.578, "c": 4.507}, "sites": [["Rh", "6h", 0.8372, 0.6744, 0.25], ["In", "2c", "1/3", "2/3", 0.25]]}}, "values": {"formation_energy_eV_per_atom": -0.201, "energy_above_hull_meV_per_atom": 56, "cohesive_energy_eV_per_atom": 4.88, "band_gap_eV": 0.0, "states_at_fermi_level_per_eV_per_atom": 0.62, "unenhanced_sommerfeld_coefficient_mJ_per_K2_per_mol_of_atoms": 1.45, "density_g_per_cm3": 11.64, "volume_Å3_per_atom": 15.1, "magnetic_order": "none", "dimensions_of_bonding": 3, "is_polar": false, "nearest_neighbours_Å": {"Rh–Rh": 2.72, "Rh–In": 2.78}, "neighbours": {"Rh": "8 Rh (2 at 2.72, 4 at 2.74 and 2 at 2.85 Å) and 4 In (2 at 2.78 and 2 at 2.79 Å) [anticuboctahedron]", "In": "12 Rh (6 at 2.78 and 6 at 2.79 Å) [anticuboctahedron]"}, "shortest_distances_of_other_pairs_Å": {"In–In": 3.92}, "lowest_mixture_of_other_formulas": [{"formula": "RhIn", "space_group": "Pm-3m", "share_of_atoms": 0.5, "formation_energy_eV_per_atom": -0.515, "structure_is_from": "the Materials Project"}, {"formula": "Rh", "share_of_atoms": 0.5}], "energy_above_that_mixture_meV_per_atom": 56}, "notes_on_the_results": {"notes": ["Another structure of this formula, one built by analogy with a form of Rh₃Ga, in space group I4/mmm, lies 12 meV per atom below the crystal. That structure has a formation energy of −0.214 eV per atom and 15.1 Å³ per atom, and is listed with 4 atoms in its primitive cell. On its own mesh of k-points, that structure's gap is zero in r²SCAN.", "No lower state came from starting with parallel or opposed spins."]}, "run_times": {"relaxation_and_ground_state": ["r²SCAN single point, 10 runs (8 atoms): from 4 s (392 k-points, light settings) to 16 s (392 k-points, spin-polarised, light settings) on 4 vCPUs (AMD EPYC), summing to 92 s.", "r²SCAN single point, 2 runs (16 atoms, spin-polarised, light settings): 6 s (196 k-points) and 8 s (192 k-points) on 16 vCPUs (AMD EPYC).", "r²SCAN relaxation (8 atoms, 441 k-points, 4 steps): 11 s on 4 vCPUs (AMD EPYC).", "r²SCAN relaxation (8 atoms, 891 k-points, 4 steps): 6 s on 16 vCPUs (AMD EPYC).", "r²SCAN single point with band energies (8 atoms, 441 k-points, bands at 166 k-points): 9 s on 4 vCPUs (AMD EPYC).", "Together these used 13 vCPU-minutes."]}}